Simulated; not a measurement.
{"film": "amorphous In–Ga–Zn oxide (In:Ga:Zn = 1:4:1)", "defect": "one H in an oxygen vacancy", "method": "Plane-wave PAW DFT in VASP 6.6.1, with the potentials In_d, Ga_d_GW, Zn, O and H, at 450 eV, in a periodic amorphous cell of about 72 metal atoms, made self-consistent at the one k-point (¼, ¼, ¼). Each run begins with a rough one in PBEsol, which in a charged cell gives a BRMIX warning, as it starts from neutral atoms. Every run is a single point at a structure that r²SCAN relaxed in our DFT code, in a cell that a learned potential had quenched. A defect's structure is a minimum from a search about one site. It needn't be the lowest there, nor its charge the stable one. The cell has one defect for about 100 O, and a uniform background cancels any charge. Its O are matched to the perfect film's by the least movement, which also names any vacant site, and a distance from the defect is from the nearest of that site and its H. r²SCAN and LAK are meta-GGAs, and HSE06 is a screened hybrid. A quadrupole coupling, as NMR sees it, is C_Q = eQV_zz/h, where V_zz is the largest principal value in size of the electric field gradient at the nucleus, with the atoms at rest and no spin. η is that tensor's asymmetry, from 0 to 1, and near 1 the sign of C_Q means little. Q is 2.85783 for ²H, −25.58 for ¹⁷O, 772 for ¹¹⁵In, 107 for ⁷¹Ga and 122 for ⁶⁷Zn, in mb (Pyykkö, Mol. Phys. 116, 1328, 2018), the last good to 8%. The cores are frozen, so their polarisation is left out. The atoms described are any H, any hydroxyl's O, the nearest metal to any H on metal and, where electrons are trapped, the nearby metal or pair of metals whose spheres gain most s electrons in r²SCAN. Beside an H, those must also match the metals that hold the electrons in our DFT code. If that leaves no O or no metal, the most changed one is added, which is that within 4 Å whose 1s level the defect moves most, up or down. In, Ga and Zn count as bonded to O within 2.65, 2.35 and 2.5 Å, and to H within 2.45, 2.2 and 2.25, and H to O within 1.3.", "film's_making": "The film is modelled by 8 cubic, periodic and stoichiometric cells of 174 atoms, with no surface and no hydrogen of their own. A learned potential cooled each from a melt, at 10 K/ps from 1,900 to 700 K, at no pressure. r²SCAN relaxed the cells to zero pressure, though a cube keeps a shear stress of about 1 GPa, and aged them: it put a vacancy (neutral, and +2) or a proton at each O, or a hydride beside each metal atom, relaxed, undid that and relaxed again, and kept any form that was over 0.04 eV lower with no O–O or metal–metal bond. A wider search can still find lower ones. A sputtered or ALD film isn't made so, and its structure may differ.", "known_errors": "Against PySCF's r²SCAN with all electrons in 11 small molecules, the gradients at In, Ga and Zn were on average 10 to 12% too small with the usual potentials, and 2 to 4% with semicore ones, which free the next s and p shells. With either they were about 4% too small at O, and 3% too large at H. In four cells of amorphous InGaZnO₄, semicore potentials raised In's by 10%, Ga's by 9% and Zn's by 4%. No value here is corrected for that. In five defects' cells with the usual potentials, a cutoff of 600 eV or four k-points moved an element's in r²SCAN by under 1% on average. No larger cell was tried, and no second code has repeated a film.", "lab_check": "Against seven measured couplings of Zn, Ga and O in crystalline oxides and hydroxides, r²SCAN's median miss was 20%, which misses our bar of 15%, LAK's 20% and HSE06's 18%. r²SCAN's were 20 to 26% too small at three Ga, 43% at the one Zn, and up to 17% too large at three O. With semicore potentials, which we tried afterwards, its median miss was 18%. We found none at In or H, or in a film.", "series": "Quadrupole couplings: single H atoms in oxygen vacancies in amorphous In–Ga–Zn oxide (In:Ga:Zn = 1:4:1)", "cell": {"name": "cell 5, site 136", "atoms_with_no_defect": "In12 Ga48 Zn12 O102", "side_Å": 12.86, "film's_density_g/cm³": 5.53}, "charge": "+1", "hydrogen_is": "H on metal", "metals_about_the_vacant_site_in_the_perfect_film": "InGa2", "atoms_within_4_Å_of_the_defect_or_described_below,_by_their_numbers_in_this_cell,_xyz_in_Å": "the vacant site: -0.11 0.06 0.21; H 173: 0.00 0.00 0.00; Ga 27: 0.40 -1.69 -0.07; Ga 41: -0.20 1.25 -1.22; In 11: -0.98 1.02 2.27; O 101: -2.47 1.02 0.78; O 106: 1.06 0.71 2.47; O 80: 0.60 -1.97 1.80; O 105: -1.76 0.51 -1.96; O 111: 1.15 0.75 -2.31; O 152: 1.68 -2.01 -1.24; O 112: -1.12 -2.69 -0.52; O 123: -0.12 3.06 -0.80; Ga 28: -3.16 0.17 -0.73; O 136: 2.45 2.25 0.19; Ga 14: 1.59 -0.95 3.04; O 93: -0.19 3.01 2.08; Zn 66: 2.28 -0.92 -2.84; O 98: -0.64 -1.77 -3.30; O 135: -1.18 -0.32 3.85; O 147: 3.79 -0.59 0.07; Ga 42: -0.76 -3.14 2.48; Ga 22: -1.35 -0.07 -3.75", "nuclei": [{"nucleus": "²H of atom 173", "is": "an H on metal", "neighbours_(and_how_many_O_each_metal_has)": "Ga at 1.74 Å (3 O), Ga at 1.76 Å (3 O); nearest O at 2.68 and 2.69 Å", "C_Q_MHz": {"r²SCAN": 0.065, "LAK": 0.067, "HSE06": 0.069}, "η": {"r²SCAN": 0.38, "LAK": 0.39, "HSE06": 0.37}}, {"nucleus": "¹⁷O of atom 101", "is": "the most changed O within 4 Å", "neighbours_(and_how_many_O_each_metal_has)": "Ga at 1.87 Å (4 O), In at 2.11 Å (5 O), In at 2.22 Å (5 O)", "from_the_defect_Å": 2.62, "in_the_perfect_film": "Ga at 1.85 Å (4 O), In at 2.13 Å (5 O), In at 2.14 Å (5 O)", "moved_from_there_Å": 0.17, "in_the_perfect_film_in_r²SCAN": {"C_Q_MHz": 5.24, "η": 0.96}, "C_Q_MHz": {"r²SCAN": 5.52, "LAK": 5.11, "HSE06": 5.81}, "η": {"r²SCAN": 0.92, "LAK": 0.93, "HSE06": 0.9}}, {"nucleus": "⁷¹Ga of atom 27", "is": "the nearest metal to an H on metal", "neighbours": "O at 1.77, 1.87 and 1.90 Å; H at 1.74 Å; nearest metal Ga at 3.15 Å", "from_the_defect_Å": 1.74, "in_the_perfect_film": "O at 1.78, 1.84, 1.91 and 1.93 Å; nearest metal Ga at 3.15 Å", "moved_from_there_Å": 0.04, "in_the_perfect_film_in_r²SCAN": {"C_Q_MHz": -23.9, "η": 0.51}, "C_Q_MHz": {"r²SCAN": -24.8, "LAK": -24.9, "HSE06": -26.3}, "η": {"r²SCAN": 0.79, "LAK": 0.78, "HSE06": 0.77}}], "other_atoms_within_4_Å": {"columns": "the atom (and its neighbours), its distance from the defect in Å, C_Q in MHz in the perfect film in r²SCAN, the same here in r²SCAN, LAK and HSE06, and η here in r²SCAN", "rows": ["Ga 41 (3 O and 1 H, was 4 O) 1.76 9.8 23.9 23.9 25.3 0.27", "In 11 (5 O) 2.44 -189 281 279 293 0.44", "O 106 (In2Ga, was In2GaZn) 2.64 3.62 4.79 4.41 5.01 0.16", "O 80 (Ga3) 2.68 6.02 6.04 5.65 6.25 0.47", "O 105 (Ga3) 2.68 6.02 6.06 5.70 6.27 0.11", "O 111 (Ga2Zn) 2.69 -4.72 -5.11 -4.84 -5.31 0.71", "O 152 (GaZn2) 2.90 5.24 5.43 5.16 5.54 0.89", "O 112 (InGa2Zn) 2.96 -4.16 -4.35 -4.19 -4.50 0.51", "O 123 (InGa2Zn) 3.16 -4.14 -4.69 -4.49 -4.85 0.27", "Ga 28 (4 O) 3.20 -12.5 -13.8 -13.8 -14.6 0.41", "O 136 (In2Ga) 3.34 5.67 5.39 5.00 5.63 0.21", "Ga 14 (4 O) 3.45 -12.8 -13.6 -13.6 -14.2 0.44", "O 93 (InGa2) 3.49 4.40 -4.10 -3.96 4.26 1.00", "Zn 66 (5 O) 3.76 17.6 16.2 16.7 16.3 0.75", "O 98 (Ga3) 3.80 5.84 5.79 5.53 5.96 0.41", "O 135 (InGa2) 3.82 5.83 5.46 5.15 5.67 0.76", "O 147 (Ga2Zn) 3.84 5.15 5.15 4.87 5.28 0.78", "Ga 42 (4 O) 3.98 -19.1 -20.3 -20.4 -21.3 0.56", "Ga 22 (4 O) 3.99 13.1 14.9 14.9 15.5 0.84"]}, "run_times": ["r²SCAN ground state, with core levels and field gradients, in VASP, 2 runs (174 atoms): 490 to 637 s each on 16 vCPUs (Intel Xeon).", "LAK ground state, with core levels and field gradients, in VASP (174 atoms): 866 s on 16 vCPUs (AMD EPYC).", "HSE06 ground state, with core levels and field gradients, in VASP (174 atoms): 3,443 s on 16 vCPUs (AMD EPYC)."]}